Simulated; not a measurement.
{"formula": "MnP4O11", "space_group": "P2_1/c", "property": "refractive index and optical absorption", "method": {"name": "r²SCAN+U by independent particles, moved to HSE06's gap, without excitons, local fields, phonons or spin–orbit coupling", "program": "dft", "known_error": "We have no test on magnets, and in our tests on 54 other crystals with direct gaps over 1.2 eV, it missed the refractive index measured below the gap by 3% on average."}, "notes": ["In a magnet one shift for all transitions is crude, and those within an ion's own shell, which colour many such crystals, are missing.", "The onsets share the error of HSE06's gap. We have no test on such salts of divalent manganese, and in our tests on ten ionic halides without moments, to which it gave 4 to 6 eV, HSE06 was 1.1 to 2.6 eV narrower than the measured band gap.", "The remaining notes are on the crystal's structure and ground state.", "In our tests on oxides of divalent Mn or Ni, the gap in r²SCAN with a U was mostly too narrow, by up to 1.8 eV.", "r²SCAN+U can choose the wrong magnetic order, or give one to a crystal that really has none."], "caution": "The crystal's structure or ground state is in some doubt; see the notes after the results.", "values": {"refractive_index_at_long_wavelengths": 1.55, "electronic_permittivity": 2.41, "refractive_index_at_589_nm": 1.57, "refractive_index_at_589_nm_by_polarisation": {"nearly perpendicular to the bc plane": 1.55, "along b": 1.57, "at 3° from c": 1.58}, "birefringence_at_long_wavelengths": 0.025, "birefringence_at_589_nm": 0.026, "abbe_number": 73, "onset_of_direct_absorption_at_1_per_μm_eV": 6.53, "onset_above_band_gap_eV": 0.95, "onset_of_direct_absorption_at_10_per_μm_eV": 8.53, "direct_absorption_at_589_nm_per_μm": 0, "efficiency_of_an_ideal_solar_cell_0.5_μm_thick_by_direct_absorption_percent": 0.0}, "structure": {"cell": {"a": 8.284, "b": 12.501, "c": 11.423, "beta": 131.36}, "sites": [["Mn", "4e", 0.0086, 0.469, 0.2368], ["P", "4e", 0.0006, 0.7113, 0.4001], ["P", "4e", 0.3445, 0.5035, 0.1598], ["P", "4e", 0.3508, 0.1517, 0.1007], ["P", "4e", 0.3504, 0.6672, 0.732], ["O", "4e", 0.0018, 0.6023, 0.3521], ["O", "4e", 0.0368, 0.1926, 0.6885], ["O", "4e", 0.1661, 0.2172, 0.0695], ["O", "4e", 0.2115, 0.5316, 0.1984], ["O", "4e", 0.2242, 0.7334, 0.578], ["O", "4e", 0.2209, 0.6047, 0.751], ["O", "4e", 0.2598, 0.0131, 0.5001], ["O", "4e", 0.2915, 0.0829, 0.9746], ["O", "4e", 0.4644, 0.0933, 0.26], ["O", "4e", 0.4849, 0.1017, 0.7643], ["O", "4e", 0.4873, 0.7435, 0.3625]], "relaxed_in": "r²SCAN+U (U = 1.7 eV on Mn)", "starting_structure": "a measured one from the Crystallography Open Database"}, "ground_state": {"method": "r²SCAN+U", "program": "dft", "energy_above_hull_meV_per_atom": 0, "magnetic_order": "antiferromagnetic", "kind_of_order_is_decided_in_this_method": false}, "notes_on_the_results": {"notes": ["Every transition is moved up by 1.05 eV, which makes the least direct gap 5.61 eV, as in HSE06. The band gap in HSE06 is 5.59 eV, and without phonons nothing is absorbed between the two.", "The transition across r²SCAN+U's least direct gap, at Γ, is forbidden or nearly so: its Kane energy 2|p|²/m is under 0.01 eV. The first transition at that point whose mean Kane energy is 1 eV or more lies 2.51 eV higher.", "Direct absorption that is under 1 per μm, but can still matter in a thick piece, begins at the least direct gap of 5.61 eV.", "Some polarisation reaches 1 per μm at 6.50 eV, and at 6.61 eV all of them do, a spread of 0.12 eV. The first polarisation lies perpendicular to the bc plane and the last along c, 89° apart.", "Up to 13 eV, the mean ε₂, smoothed, has a peak of 2.8 at 11.3 eV.", "The remaining notes are on the crystal's structure and ground state.", "The magnetic order is undecided, since the lowest states are too close to rank with confidence.", "The gap depends on the order: in r²SCAN+U and on the same k-points, another state, with a net moment of 2.5 μB per formula unit, has a gap that is 0.07 eV narrower."]}, "run_times": {"this_property": ["HSE06 single point with band energies (64 atoms, 8 k-points, bands at 5 k-points, spin-polarised): 5.1 min on 32 vCPUs (AMD EPYC).", "r²SCAN+U single point with independent-particle optics, 2 runs (64 atoms, 48 k-points, spin-polarised): 6.4 min (1 k-point for the optics, 139 empty bands) and 69 min (209 empty bands) on 16 vCPUs (AMD EPYC).", "Together these used 23 vCPU-hours."]}}